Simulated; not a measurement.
{"formula": "Eu2BN2Br", "space_group": "R-3m", "property": "magnetic ordering temperature, exchange couplings and magnons", "method": {"name": "r²SCAN+U (U = 5.4 eV on Eu) linear response, with a classical Monte Carlo", "program": "The DFT code and UppASD 6.0.2", "known_error": "It gave 0.5 to 2.9 times the measured one, and came within a quarter for none."}, "notes": ["These values belong to the calculated collinear order, which may well not be the real one, and another order would have others.", "The spins are turned slightly, with all the electrons free to relax, and the energy is mapped on E = −Σ J e·e over pairs of unit vectors, so a positive J favours parallel spins.", "The model leaves out anisotropy, which can hold a collinear order against a small gain.", "The Curie–Weiss temperature is much rougher than an ordering temperature, and can have the wrong sign where couplings compete.", "A coupling's neighbours are the number of such pairs that an atom of its first site has, on average.", "With the same couplings, quantum spins S would have mean-field and Curie–Weiss temperatures (S + 1)/S times as large as these classical ones.", "The model leaves out the spins' dipolar energy, which matters where they order at a few kelvin.", "With a U the couplings and magnons may still be too strong. Classical spins order too low, which can hide that in the temperature.", "The remaining notes are on the crystal's structure and ground state.", "r²SCAN can make the volume of a compound of divalent Eu 5% too small.", "r²SCAN puts europium's filled 4f states too high, so the real gap may be much wider than r²SCAN's.", "r²SCAN can choose the wrong magnetic order, or give one to a crystal that really has none."], "caution": "Some of these results are doubtful; see the notes after them.", "structure": {"cell": {"a": 4.025, "c": 26.604}, "sites": [["Eu", "6c", 0, 0, 0.2513], ["B", "3a", 0, 0, 0], ["N", "6c", 0, 0, 0.0505], ["Br", "3b", 0, 0, 0.5]], "relaxed_in": "r²SCAN", "starting_structure": "a calculated one from the Materials Project"}, "values": {"curie_temperature_K": null, "mean_field_temperature_K": null, "curie_weiss_temperature_K": 18, "model_keeps_the_order": false, "magnon_bandwidth_meV": null, "mean_spins_with_what_they_induce_μB": {"Eu": 7.0}, "chief_couplings": [{"pair": "Eu–Eu", "distance_Å": 4.03, "neighbours": 6, "J_meV": 0.83}, {"pair": "Eu–Eu", "distance_Å": 4.95, "neighbours": 3, "J_meV": -0.27}, {"pair": "Eu–Eu", "distance_Å": 5.07, "neighbours": 3, "J_meV": -0.06}, {"pair": "Eu–Eu", "distance_Å": 6.38, "neighbours": 3, "J_meV": 0.2}, {"pair": "Eu–Eu", "distance_Å": 6.97, "neighbours": 6, "J_meV": 0.03}]}, "ground_state": {"method": "r²SCAN", "program": "dft", "energy_above_hull_meV_per_atom": 0, "magnetic_order": "ferromagnetic", "kind_of_order_is_decided_in_this_method": false}, "notes_on_the_results": {"notes": ["Europium's couplings are weak, so they can be sensitive to the PAW data, to the U, and to the orbitals on which that acts, which here are orthogonalised pseudo-atomic ones.", "In this calculation it is an insulator.", "All of one atom's couplings add up to: Eu +4.74 meV. The model fades them out between 7 and 14 Å, and each sum is of the faded ones, though the chief couplings are given whole.", "Cooled in UppASD, the model ends in another collinear order, 0.37 meV per spin below this order. That gain is 13.5% of the cooled state's energy. In that state the Eu–Eu pairs at 4.95 Å that are parallel in this order have a mean cosine of −1.00, and the Eu–Eu pairs at 6.38 Å that are parallel in this order have a mean cosine of −1.00.", "In a classical Monte Carlo (UppASD) the cooled state orders at 14 K, against 21 K in mean field. Since that state isn't the collinear order that was calculated, neither of its temperatures is given as a value. Couplings from small turns may not hold so far from the calculated order, so they suggest only that turning some spins would lower it.", "The response is on a k-mesh of 196 points, with a smearing of 0.05 eV.", "The remaining notes are on the crystal's structure and ground state.", "The magnetic order is undecided, since the lowest states are too close to rank with confidence.", "The gap depends on the order: in r²SCAN and on the same k-points, another state, with opposed spins and no net moment, has a gap that is 0.10 eV wider."]}, "run_times": {"this_property": ["r²SCAN+U single point (6 atoms, 121 k-points, spin-polarised, light settings): 8 s on 4 vCPUs (AMD EPYC).", "r²SCAN+U single point with exchange couplings (6 atoms, 196 k-points, spin-polarised): 6.8 min on 4 vCPUs (Intel Xeon).", "UppASD, classical Heisenberg Monte Carlo temperature scan with the model's ground state (2 spins and 194 couplings per cell, supercells of some thousands of spins): 3.2 min on 2 vCPUs (AMD EPYC).", "Together these used 34 vCPU-minutes."]}}